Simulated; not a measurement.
{"formula": "Ta2MoPt", "space_group": "P4/mmm", "property": "plasma frequency and Fermi velocity", "method": {"name": "r²SCAN", "program": "The DFT code and BoltzTraP2 26.3.1", "known_error": "In our tests on 28 metals, its plasma frequencies missed the measured ones by 13% in the median and were mostly too high, most of all in the magnets Fe and FeSn, at 1.7 and 2.6 times the measured."}, "notes": ["BoltzTraP2 interpolated the bands from 294 irreducible k-points. The sums over the Fermi surface are at 300 K, without spin–orbit coupling. The plasma frequency is Drude's, unscreened. All electrons are taken to have one mean free path λ, which isn't calculated. Correlations that make electrons heavier are left out."], "structure": {"cell": {"a": 4.404, "c": 3.42}, "sites": [["Ta", "2e", 0, 0.5, 0.5], ["Mo", "1a", 0, 0, 0], ["Pt", "1c", 0.5, 0.5, 0]], "relaxed_in": "r²SCAN", "starting_structure": "a calculated one from the Alexandria database"}, "values": {"plasma_frequency_eV": 5.14, "rms_fermi_velocity_1e5_m_per_s": 4.7, "resistivity_times_mean_free_path_1e-16_ohm_m2": 9.25, "lowest_plasma_frequency_eV": 5.14, "highest_plasma_frequency_eV": 5.15, "resistivity_times_mean_free_path_along_best_axis_1e-16_ohm_m2": 9.18, "resistivity_times_mean_free_path_along_worst_axis_1e-16_ohm_m2": 9.28}, "ground_state": {"method": "r²SCAN", "program": "dft", "energy_above_hull_meV_per_atom": 82, "magnetic_order": "none"}, "notes_on_the_results": {"notes": ["The plasma frequency is 5.14 eV in the ab plane and 5.15 along c, with a root mean square of 5.14. On their own k-mesh, these sums have 0.76 states per eV and atom at the Fermi level.", "The resistivity times λ is 9.28 × 10⁻¹⁶ Ω m² in the ab plane and 9.18 along c, with a harmonic mean of 9.25."]}, "run_times": {"this_property": ["r²SCAN single point with band energies, 3 runs (4 atoms, 686 k-points): from 16 s (bands at 120 k-points) to 20 s (bands at 320 k-points) on 4 vCPUs (Intel Xeon), summing to 55 s.", "BoltzTraP2, band interpolation and Boltzmann transport, 2 runs (4 atoms, 6 bands): 7 s (120 irreducible k-points) and 8 s (294 irreducible k-points) on 4 vCPUs (Intel Xeon).", "Together these used 4.7 vCPU-minutes."]}}